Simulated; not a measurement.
{"formula": "ZnSb2O6", "space_group": "P4_2/mnm", "property": "an insulator's quasiparticle gap, as photoemission measures it", "method": {"name": "G₀W₀, starting from the crystal as relaxed in r²SCAN", "program": "dft", "settings": {"start": "PBE"}, "as_run": ["G₀W₀ from PBE, by the DFT code, on the structure that r²SCAN relaxed in the DFT code, with the screening's full dependence on frequency and without spin–orbit coupling or phonons."], "by_quantity": ["band gap, least direct gap: G₀W₀ from PBE"], "in_general": "One step of many-body perturbation theory corrects a starting functional's band edges for screened exchange and correlation. Excitons, phonons and spin–orbit coupling, which usually lower absorption edges, are left out. Started from r²SCAN it averaged 0.1 eV above 24 simple solids' measured gaps, and started from HSE06 0.3, scattering by 0.2. From r²SCAN, shallow filled d levels left gaps too narrow, by 1.4 eV in CuCl and 0.5 in ZnO, probably partly because our basis is incomplete. The DFT code calculates the quasiparticle levels. Our own scripts extrapolate them in plane waves and k-points, interpolate the corrections onto the crystal's denser bands, and for heavy atoms may estimate spin–orbit coupling from its effect in r²SCAN.", "caveats": ["One step of GW depends on its start. From PBE it usually leaves gaps too narrow, most with shallow filled d levels, or where it more than doubles PBE's gap."]}, "notes": ["G₀W₀ from PBE, by the DFT code, on the structure that r²SCAN relaxed in the DFT code, with the screening's full dependence on frequency and without spin–orbit coupling or phonons."], "values": {"band_gap_by_G₀W₀_from_PBE_in_eV": 2.9, "least_direct_gap_by_G₀W₀_from_PBE_in_eV": 2.9, "excess_of_the_least_direct_gap_over_the_band_gap_by_G₀W₀_from_PBE_in_eV": 0}, "structure": {"cell": {"a": 4.682, "c": 9.294}, "sites": [["Zn", "2a", 0, 0, 0], ["Sb", "4e", 0, 0, 0.3322], ["O", "4f", 0.3111, 0.3111, 0], ["O", "8j", 0.3007, 0.3007, 0.3267]], "relaxed_in": "r²SCAN", "starting_structure": "a measured one from the Crystallography Open Database"}, "notes_on_the_results": {"notes": ["Band gap by G₀W₀: 2.90 eV, direct, at Γ. In r²SCAN the valence-band top lies elsewhere, at a point near k = (0.43, 0, 0). G₀W₀ puts the band there 0.09 eV below its own top. Here k is in the reciprocal axes of the conventional cell.", "In PBE, G₀W₀'s two edge states lie 1.03 eV apart. With bare exact exchange in place of PBE's exchange and correlation they would lie 11.0 eV apart, so screening takes back 8.1 eV. The quasiparticles' weights Z are 0.75 at the top and 0.81 at the bottom.", "Convergence: 32 k-points, with the screening and the empty bands cut off at 100 eV, give an unconverged 2.58 eV. Extrapolating the mesh, from 18 and 32 points, changes that by +0.03 eV. Extrapolating the basis, by runs with harder PAW files and cutoffs of up to 260 eV on a coarser mesh, and by a remainder that is fitted to higher cutoffs in small cells, changes it by +0.29 eV. The numerical error is about ±0.07 eV, mostly from the basis."], "on_the_method": {"caveats": ["The numerical error is about ±0.07 eV, mostly from the basis."], "uncertainty_of_the_calculation": {"band gap": "0.07 eV"}}}, "run_times": {"this_calculation": ["G₀W₀@PBE quasiparticle energies with their ground state, 5 runs (18 atoms): from 32 s (4 k-points, 541 bands, 100 eV screening cutoff) to 6.0 min (32 k-points, 541 bands, 100 eV screening cutoff) on 4 vCPUs (AMD EPYC), summing to 14 min.", "G₀W₀@PBE quasiparticle energies with their ground state (18 atoms, 4 k-points, 2,037 bands, 260 eV screening cutoff): 3.8 min on 16 vCPUs (AMD EPYC).", "r²SCAN single point with band energies, 2 runs (18 atoms, 75 k-points): 6 s (bands at 2 k-points) and 11 s (bands at 8 k-points) on 4 vCPUs.", "r²SCAN+SOC single point with band energies (18 atoms, 75 k-points, with a search for the band edges over many further k-points): 13 s on 16 vCPUs (Intel Xeon).", "Together these used 2.0 vCPU-hours."]}}